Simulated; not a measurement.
{"material": "PdZn on ZnO(000-1)", "family": "contacts to zinc oxide and gallium oxide", "design": {"semiconductor": "ZnO", "face": "(000-1)", "contact": "PdZn"}, "name": "PdZn on ZnO(000-1)", "semiconductor": "ZnO", "semiconductor_face": "(000-1)", "contact": "PdZn", "contact_structure": "relaxed from COD 1538775", "contact_space_group": "P4/mmm", "spin": "none, so any magnetic order is left out", "terminating_element": null, "segregated_element": null, "method": "Periodic cells of alternating semiconductor and contact, each with two interfaces and its own orientation of the contact, which takes the strain. The learned potential PET-MAD chose each cell's endings and arrangement. Our DFT code then relaxed all but the semiconductor's middle in r²SCAN (PAW, 480 eV). A barrier joins r²SCAN's Fermi level to the bulk's HSE06 band edges through the electrostatic potential in that middle, with spin–orbit coupling in the valence edge. It is the named face's, and the interface energy is the mean of that face's and the opposite one's. The interface energy is against the bulk semiconductor and the strained contact, whose strain energy is the learned potential's, at the chemical potentials given, which are in the middle of any range that is left free, and against the pure element for any added atoms. That with no reservoir has each cell at the potentials that favour it least, of those that the two crystals allow. A relaxation has settled once its forces are under 0.12 eV/Å and the next step promises under 0.03 eV, or once they are under 0.35 eV/Å and two steps have gained under 0.03 eV.", "check_against_measurements": {"summary": "This method failed its comparison with measurements on such contacts. Against published electron barriers of 28 contacts on ZnO and β-Ga₂O₃, it was 0.57 eV off (root mean square), and 0.28 eV too low on average. The difference between two contacts was 0.75 eV off, which is worse than the 0.25 eV of predicting none, as it makes barriers vary with the metal far more than measured ones do. Compounds and interface energies are unchecked. That comparison came before the search was made to favour stoichiometric faces, and a rerun of most of its cases was still worse than predicting none. The calculated gaps of ZnO and β-Ga₂O₃ are only 2.50 and 4.19 eV, against a measured 3.35 (as quoted in Allen's thesis, University of Canterbury, 2008) and 4.88 (as quoted by Mock et al., Physical Review B 96, 245205, 2017), so hole barriers are probably too low. So these values are this method's, and aren't known to be a real contact's.", "properties": {}}, "notes": ["on this polar face the barrier is rough, as the potential's slope in the semiconductor's middle is followed in a straight line to the face", "every interface is clean and at 0 K; the search lets the outer 3 to 4 Å of each crystal mix, which for a reactive metal can take up most or all of the contact, as that may be only 11 Å thick", "the search is short and can miss the lowest arrangement, and the barriers have no image lowering or band bending", "the k-mesh is shifted to leave out the zone's centre, so states at a band's very edge aren't sampled; a negative barrier means that the Fermi level lies in the band, and its size is rough", "VASP supplied the band edges' small steps from the k-mesh to the true extrema, and the spin–orbit shift", "in choosing the cells, any more or less O than a stoichiometric face has was priced at whichever end of the semiconductor's range of chemical potentials favours it least", "the search could add or remove outer atoms, so the element that meets the contact needn't be the one that usually ends this face"], "caution": "Some of these results are doubtful; see the notes after them.", "electron_barrier_eV": -0.21, "hole_barrier_eV": 2.71, "hse06_band_gap_eV": 2.5, "interface_energy_J_per_m2": 1.14, "interface_energy_with_no_reservoir_J_per_m2": 1.29, "values_are": "means over the cells", "cells_without_a_result": 0, "barrier_standard_error_eV": 0.16, "barrier_standard_error_is": "from these cells' scatter", "chemical_potentials_against_the_elements_eV": {"Zn": -0.6, "O": -2.67, "Pd": -0.6}, "cells": [{"contact_face": "(001)", "contact_strains_percent": [-1.7, -2.7], "area_angstrom2": 63.6, "formula": "O63Pd32Zn94", "electron_barrier_eV": -0.45, "hole_barrier_eV": 2.95, "interface_energy_J_per_m2": 1.04, "rough_electron_barrier_at_the_opposite_face_eV": 0.79, "k_mesh": [6, 2, 1], "largest_force_eV_per_angstrom": 0.045, "relaxation_settled": true, "thickest_mixed_layer_angstrom": 0.0, "contact_atoms": 63, "contact_atoms_over_3.6_angstrom_from_the_semiconductors": 48, "structure_from_the_learned_potential": {"lattice_angstrom": [[4.858, 2.805, 0.0], [-8.097, 8.415, 0.0], [-5.538, 2.116, 37.63]], "species": ["Zn", "Zn", "Zn", "Zn", "Zn", "Zn", "Zn", "Zn", "Pd", "Pd", "Pd", "Pd", "Pd", "Pd", "Pd", "Pd", "Zn", "Zn", "Zn", "Zn", "Zn", "Zn", "Zn", "O", "O", "O", "O", "O", "O", "O", "Zn", "Zn", "Zn", "Zn", "Zn", "Zn", "Zn", "O", "O", "O", "O", "O", "O", "O", "Zn", "Zn", "Zn", "Zn", "Zn", "Zn", "Zn", "O", "O", "O", "O", "O", "O", "O", "Zn", "Zn", "Zn", "Zn", "Zn", "Zn", "Zn", "O", "O", "O", "O", "O", "O", "O", "Zn", "Zn", "Zn", "Zn", "Zn", "Zn", "Zn", "O", "O", "O", "O", "O", "O", "O", "Zn", "Zn", "Zn", "Zn", "Zn", "Zn", "Zn", "O", "O", "O", "O", "O", "O", "O", "Zn", "Zn", "Zn", "Zn", "Zn", "Zn", "Zn", "O", "O", "O", "O", "O", "O", "O", "Zn", "Zn", "Zn", "Zn", "Zn", "Zn", "Zn", "O", "O", "O", "O", "O", "O", "O", "Zn", "Zn", "Zn", "Zn", "Zn", "Zn", "Zn", "O", "O", "O", "O", "O", "O", "O", "Zn", "Zn", "Zn", "Zn", "Zn", "Zn", "Zn", "Pd", "Pd", "Pd", "Pd", "Pd", "Pd", "Pd", "Pd", "Zn", "Zn", "Zn", "Zn", "Zn", "Zn", "Zn", "Zn", "Pd", "Pd", "Pd", "Pd", "Pd", "Pd", "Pd", "Pd", "Zn", "Zn", "Zn", "Zn", "Zn", "Zn", "Zn", "Zn", "Pd", "Pd", "Pd", "Pd", "Pd", "Pd", "Pd", "Pd"], "cartesian_positions_angstrom": [[-4.613, 7.9, -14.611], [-0.368, 0.546, -14.617], [-1.78, 2.999, -14.617], [-3.193, 5.447, -14.61], [2.057, 1.945, -14.603], [-2.191, 9.3, -14.594], [0.633, 4.392, -14.583], [-0.781, 6.84, -14.575], [-6.532, 8.405, -12.974], [-4.13, 9.851, -12.972], [2.56, 3.884, -12.971], [-5.115, 5.959, -12.968], [0.134, 2.436, -12.951], [-2.725, 7.383, -12.944], [1.153, 6.322, -12.964], [-1.303, 4.901, -12.93], [-3.216, 5.604, -10.914], [-1.625, 2.848, -10.908], [-4.826, 8.386, -10.847], [-0.017, 0.057, -10.829], [1.637, 2.788, -10.748], [-1.632, 8.448, -10.736], [0.001, 5.615, -10.705], [-3.219, 3.764, -10.117], [-4.827, 6.543, -10.119], [3.241, 3.784, -10.118], [-6.456, 9.336, -10.116], [-3.25, 9.386, -10.114], [-0.001, 3.734, -10.106], [-1.632, 6.557, -10.106], [-3.227, 3.753, -8.128], [-4.845, 6.548, -8.13], [3.242, 3.758, -8.129], [-6.47, 9.345, -8.126], [-3.245, 9.366, -8.125], [-0.003, 3.736, -8.118], [-1.628, 6.55, -8.117], [0.005, 5.618, -7.525], [-1.618, 8.428, -7.523], [1.627, 2.807, -7.521], [-0.0, 0.014, -7.512], [-4.852, 8.416, -7.51], [-1.62, 2.814, -7.501], [-3.237, 5.614, -7.5], [-4.857, 8.417, -5.526], [-3.239, 5.613, -5.519], [-1.619, 8.419, -5.535], [-1.619, 2.808, -5.519], [0.001, 5.613, -5.536], [0.0, 0.004, -5.528], [1.621, 2.807, -5.534], [1.62, 0.94, -4.909], [-4.86, 6.549, -4.907], [-3.237, 9.354, -4.91], [-3.24, 3.743, -4.906], [-1.616, 6.55, -4.911], [3.239, 3.742, -4.908], [0.003, 3.745, -4.911], [1.619, 0.935, -2.929], [-4.858, 6.545, -2.929], [-3.239, 9.35, -2.929], [-3.239, 3.74, -2.929], [-1.619, 6.545, -2.929], [3.239, 3.74, -2.929], [0.0, 3.74, -2.929], [-4.858, 8.415, -2.296], [-3.239, 5.61, -2.296], [-1.619, 8.415, -2.296], [-1.619, 2.805, -2.296], [0.0, 5.61, -2.296], [0.0, 0.0, -2.296], [1.619, 2.805, -2.296], [-4.858, 8.415, -0.316], [-3.239, 5.61, -0.316], [-1.619, 8.415, -0.316], [-1.619, 2.805, -0.316], [0.0, 5.61, -0.316], [0.0, 0.0, -0.316], [1.619, 2.805, -0.316], [1.619, 0.935, 0.316], [-4.858, 6.545, 0.316], [-3.239, 9.35, 0.316], [-3.239, 3.74, 0.316], [-1.619, 6.545, 0.316], [3.239, 3.74, 0.316], [0.0, 3.74, 0.316], [1.619, 0.935, 2.296], [-4.858, 6.545, 2.296], [-3.239, 9.35, 2.296], [-3.239, 3.74, 2.296], [-1.619, 6.545, 2.296], [3.239, 3.74, 2.296], [0.0, 3.74, 2.296], [-4.858, 8.415, 2.929], [-3.239, 5.61, 2.929], [-1.619, 8.415, 2.929], [-1.619, 2.805, 2.929], [0.0, 5.61, 2.929], [0.0, 0.0, 2.929], [1.619, 2.805, 2.929], [-4.852, 8.403, 4.901], [-3.243, 5.616, 4.901], [-1.621, 8.41, 4.896], [-1.624, 2.804, 4.892], [-0.009, 5.612, 4.896], [0.001, -0.014, 4.896], [1.619, 2.796, 4.892], [1.622, 0.926, 5.532], [-4.867, 6.537, 5.567], [-3.236, 9.341, 5.563], [-3.243, 3.743, 5.532], [-1.623, 6.547, 5.563], [3.24, 3.737, 5.526], [0.0, 3.738, 5.527], [3.242, 3.742, 7.481], [0.009, 3.731, 7.481], [-3.246, 3.748, 7.488], [-6.468, 9.329, 7.488], [-1.624, 6.554, 7.528], [-3.227, 9.331, 7.527], [-4.894, 6.518, 7.533], [1.63, 2.791, 8.127], [-1.622, 2.812, 8.127], [0.004, 5.597, 8.145], [-0.004, 0.001, 8.145], [-3.247, 5.611, 8.162], [-4.856, 8.398, 8.163], [-1.637, 8.398, 8.264], [-1.625, 2.858, 10.068], [1.672, 2.758, 10.069], [0.043, 5.555, 10.088], [-0.017, 0.049, 10.087], [-3.24, 5.632, 10.108], [-4.83, 8.387, 10.109], [-1.669, 8.376, 10.255], [-6.461, 9.315, 10.764], [-3.252, 3.757, 10.764], [3.209, 3.795, 10.756], [0.041, 3.672, 10.756], [-4.869, 6.528, 10.804], [-1.581, 6.454, 10.82], [-3.29, 9.414, 10.82], [-1.241, 5.771, 12.652], [-3.713, 10.049, 12.65], [2.848, 4.301, 12.634], [0.298, 3.108, 12.635], [-3.485, 4.06, 12.694], [-6.317, 8.964, 12.695], [-4.877, 6.527, 12.75], [0.862, 4.944, 14.29], [-0.138, 1.066, 14.29], [2.297, 2.471, 14.292], [-1.562, 3.545, 14.291], [-1.941, 9.84, 14.419], [-0.537, 7.409, 14.419], [-4.395, 8.426, 14.43], [-2.989, 5.99, 14.43], [-3.892, 10.393, 16.082], [2.792, 4.418, 16.045], [-3.469, 4.039, 16.093], [-4.897, 6.513, 16.143], [-6.326, 8.987, 16.091], [0.37, 3.002, 16.045], [-1.036, 5.444, 16.084], [-2.463, 7.919, 16.106], [-0.146, 1.087, 17.803], [-1.548, 3.522, 17.803], [-2.964, 5.978, 17.817], [-4.393, 8.454, 17.813], [2.286, 2.491, 17.798], [0.879, 4.923, 17.804], [-0.539, 7.378, 17.822], [-1.969, 9.853, 17.821], [-3.89, 10.377, 19.554], [2.799, 4.407, 19.555], [-3.47, 4.05, 19.55], [-4.894, 6.517, 19.544], [-6.314, 8.978, 19.549], [0.371, 3.005, 19.554], [-1.044, 5.452, 19.553], [-2.469, 7.917, 19.549], [-0.133, 1.076, 21.279], [-1.552, 3.53, 21.277], [-2.974, 5.986, 21.269], [-4.393, 8.44, 21.276], [2.291, 2.476, 21.284], [0.877, 4.933, 21.276], [-0.54, 7.392, 21.266], [-1.957, 9.846, 21.27]]}, "structure_relaxed_in_r2scan": {"lattice_angstrom": [[4.858, 2.805, 0.0], [-8.097, 8.415, 0.0], [-5.548, 2.113, 37.59]], "species": ["Zn", "Zn", "Zn", "Zn", "Zn", "Zn", "Zn", "Zn", "Pd", "Pd", "Pd", "Pd", "Pd", "Pd", "Pd", "Pd", "Zn", "Zn", "Zn", "Zn", "Zn", "Zn", "Zn", "O", "O", "O", "O", "O", "O", "O", "Zn", "Zn", "Zn", "Zn", "Zn", "Zn", "Zn", "O", "O", "O", "O", "O", "O", "O", "Zn", "Zn", "Zn", "Zn", "Zn", "Zn", "Zn", "O", "O", "O", "O", "O", "O", "O", "Zn", "Zn", "Zn", "Zn", "Zn", "Zn", "Zn", "O", "O", "O", "O", "O", "O", "O", "Zn", "Zn", "Zn", "Zn", "Zn", "Zn", "Zn", "O", "O", "O", "O", "O", "O", "O", "Zn", "Zn", "Zn", "Zn", "Zn", "Zn", "Zn", "O", "O", "O", "O", "O", "O", "O", "Zn", "Zn", "Zn", "Zn", "Zn", "Zn", "Zn", "O", "O", "O", "O", "O", "O", "O", "Zn", "Zn", "Zn", "Zn", "Zn", "Zn", "Zn", "O", "O", "O", "O", "O", "O", "O", "Zn", "Zn", "Zn", "Zn", "Zn", "Zn", "Zn", "O", "O", "O", "O", "O", "O", "O", "Zn", "Zn", "Zn", "Zn", "Zn", "Zn", "Zn", "Pd", "Pd", "Pd", "Pd", "Pd", "Pd", "Pd", "Pd", "Zn", "Zn", "Zn", "Zn", "Zn", "Zn", "Zn", "Zn", "Pd", "Pd", "Pd", "Pd", "Pd", "Pd", "Pd", "Pd", "Zn", "Zn", "Zn", "Zn", "Zn", "Zn", "Zn", "Zn", "Pd", "Pd", "Pd", "Pd", "Pd", "Pd", "Pd", "Pd"], "cartesian_positions_angstrom": [[-4.604, 7.904, -14.604], [-0.363, 0.549, -14.612], [-1.773, 3.001, -14.615], [-3.183, 5.449, -14.607], [2.064, 1.948, -14.597], [-2.183, 9.302, -14.584], [0.643, 4.396, -14.572], [-0.77, 6.845, -14.563], [-6.526, 8.412, -12.974], [-4.121, 9.853, -12.968], [2.573, 3.885, -12.966], [-5.103, 5.97, -12.961], [0.138, 2.44, -12.951], [-2.718, 7.385, -12.939], [1.167, 6.331, -12.955], [-1.298, 4.906, -12.925], [-3.211, 5.599, -10.943], [-1.624, 2.848, -10.936], [-4.826, 8.379, -10.874], [-0.02, 0.056, -10.854], [1.63, 2.783, -10.768], [-1.636, 8.439, -10.752], [-0.009, 5.61, -10.72], [-3.224, 3.756, -10.12], [-4.829, 6.533, -10.125], [3.235, 3.78, -10.122], [-6.457, 9.328, -10.116], [-3.255, 9.383, -10.116], [-0.004, 3.727, -10.098], [-1.638, 6.552, -10.094], [-3.23, 3.749, -8.152], [-4.846, 6.543, -8.155], [3.238, 3.757, -8.154], [-6.472, 9.339, -8.149], [-3.251, 9.364, -8.148], [-0.007, 3.731, -8.134], [-1.634, 6.547, -8.131], [0.002, 5.614, -7.516], [-1.623, 8.428, -7.516], [1.625, 2.801, -7.514], [-0.006, 0.012, -7.506], [-4.855, 8.41, -7.504], [-1.626, 2.81, -7.492], [-3.243, 5.608, -7.491], [-4.858, 8.416, -5.536], [-3.24, 5.611, -5.526], [-1.62, 8.42, -5.544], [-1.621, 2.806, -5.527], [0.001, 5.612, -5.544], [-0.001, 0.003, -5.538], [1.621, 2.805, -5.543], [1.619, 0.937, -4.899], [-4.861, 6.547, -4.896], [-3.238, 9.352, -4.899], [-3.241, 3.74, -4.895], [-1.617, 6.549, -4.901], [3.238, 3.74, -4.897], [0.003, 3.743, -4.9], [1.619, 0.935, -2.929], [-4.858, 6.545, -2.929], [-3.239, 9.35, -2.929], [-3.239, 3.74, -2.929], [-1.619, 6.545, -2.929], [3.239, 3.74, -2.929], [0.0, 3.74, -2.929], [-4.858, 8.415, -2.296], [-3.239, 5.61, -2.296], [-1.619, 8.415, -2.296], [-1.619, 2.805, -2.296], [0.0, 5.61, -2.296], [0.0, 0.0, -2.296], [1.619, 2.805, -2.296], [-4.858, 8.415, -0.316], [-3.239, 5.61, -0.316], [-1.619, 8.415, -0.316], [-1.619, 2.805, -0.316], [0.0, 5.61, -0.316], [0.0, 0.0, -0.316], [1.619, 2.805, -0.316], [1.619, 0.935, 0.316], [-4.858, 6.545, 0.316], [-3.239, 9.35, 0.316], [-3.239, 3.74, 0.316], [-1.619, 6.545, 0.316], [3.239, 3.74, 0.316], [0.0, 3.74, 0.316], [1.619, 0.935, 2.296], [-4.858, 6.545, 2.296], [-3.239, 9.35, 2.296], [-3.239, 3.74, 2.296], [-1.619, 6.545, 2.296], [3.239, 3.74, 2.296], [0.0, 3.74, 2.296], [-4.858, 8.415, 2.929], [-3.239, 5.61, 2.929], [-1.619, 8.415, 2.929], [-1.619, 2.805, 2.929], [0.0, 5.61, 2.929], [0.0, 0.0, 2.929], [1.619, 2.805, 2.929], [-4.85, 8.403, 4.907], [-3.242, 5.617, 4.907], [-1.621, 8.41, 4.901], [-1.623, 2.805, 4.897], [-0.008, 5.612, 4.902], [0.001, -0.014, 4.902], [1.62, 2.796, 4.897], [1.622, 0.925, 5.529], [-4.868, 6.536, 5.564], [-3.235, 9.34, 5.561], [-3.243, 3.743, 5.528], [-1.622, 6.547, 5.561], [3.24, 3.737, 5.523], [0.001, 3.738, 5.524], [3.24, 3.745, 7.488], [0.01, 3.73, 7.489], [-3.248, 3.75, 7.495], [-6.468, 9.328, 7.495], [-1.622, 6.556, 7.538], [-3.225, 9.333, 7.538], [-4.896, 6.517, 7.542], [1.631, 2.788, 8.118], [-1.624, 2.815, 8.118], [0.005, 5.595, 8.138], [-0.005, 0.003, 8.138], [-3.247, 5.612, 8.152], [-4.854, 8.397, 8.152], [-1.637, 8.398, 8.264], [-1.629, 2.866, 10.076], [1.675, 2.753, 10.076], [0.046, 5.548, 10.096], [-0.023, 0.059, 10.096], [-3.241, 5.635, 10.113], [-4.829, 8.387, 10.113], [-1.67, 8.377, 10.282], [-6.458, 9.306, 10.741], [-3.26, 3.766, 10.742], [3.2, 3.807, 10.738], [0.046, 3.66, 10.735], [-4.866, 6.532, 10.794], [-1.578, 6.448, 10.808], [-3.293, 9.422, 10.808], [-1.248, 5.785, 12.671], [-3.704, 10.038, 12.671], [2.855, 4.296, 12.65], [0.298, 3.117, 12.649], [-3.481, 4.057, 12.701], [-6.312, 8.97, 12.7], [-4.868, 6.529, 12.761], [0.858, 4.951, 14.294], [-0.131, 1.06, 14.292], [2.299, 2.466, 14.296], [-1.566, 3.549, 14.294], [-1.934, 9.844, 14.428], [-0.534, 7.413, 14.428], [-4.397, 8.423, 14.44], [-2.993, 5.987, 14.441], [-3.891, 10.388, 16.079], [2.791, 4.414, 16.036], [-3.468, 4.032, 16.103], [-4.898, 6.511, 16.157], [-6.33, 8.992, 16.102], [0.37, 3.003, 16.038], [-1.037, 5.447, 16.083], [-2.462, 7.917, 16.099], [-0.152, 1.088, 17.788], [-1.542, 3.522, 17.786], [-2.96, 5.977, 17.808], [-4.394, 8.455, 17.805], [2.284, 2.494, 17.782], [0.881, 4.921, 17.789], [-0.539, 7.378, 17.819], [-1.974, 9.855, 17.817], [-3.896, 10.379, 19.54], [2.797, 4.407, 19.536], [-3.467, 4.046, 19.529], [-4.893, 6.518, 19.526], [-6.317, 8.982, 19.529], [0.372, 3.003, 19.533], [-1.042, 5.449, 19.536], [-2.472, 7.916, 19.534], [-0.134, 1.08, 21.255], [-1.552, 3.53, 21.252], [-2.976, 5.986, 21.243], [-4.395, 8.438, 21.254], [2.289, 2.479, 21.264], [0.875, 4.932, 21.254], [-0.54, 7.394, 21.238], [-1.956, 9.848, 21.243]]}}, {"contact_face": "(001)", "contact_strains_percent": [-2.7, -6.4], "area_angstrom2": 45.4, "formula": "O45Pd24Zn68", "electron_barrier_eV": -0.29, "hole_barrier_eV": 2.79, "interface_energy_J_per_m2": 1.1, "rough_electron_barrier_at_the_opposite_face_eV": 0.81, "k_mesh": [6, 4, 1], "largest_force_eV_per_angstrom": 0.039, "relaxation_settled": true, "thickest_mixed_layer_angstrom": 0.0, "contact_atoms": 47, "contact_atoms_over_3.6_angstrom_from_the_semiconductors": 36, "structure_from_the_learned_potential": {"lattice_angstrom": [[4.858, 2.805, 0.0], [-6.478, 5.61, 0.0], [2.192, -0.049, 38.063]], "species": ["Zn", "Zn", "Zn", "Zn", "Zn", "Zn", "Pd", "Pd", "Pd", "Pd", "Pd", "Pd", "Zn", "Zn", "Zn", "Zn", "Zn", "O", "O", "O", "O", "O", "Zn", "Zn", "Zn", "Zn", "Zn", "O", "O", "O", "O", "O", "Zn", "Zn", "Zn", "Zn", "Zn", "O", "O", "O", "O", "O", "Zn", "Zn", "Zn", "Zn", "Zn", "O", "O", "O", "O", "O", "Zn", "Zn", "Zn", "Zn", "Zn", "O", "O", "O", "O", "O", "Zn", "Zn", "Zn", "Zn", "Zn", "O", "O", "O", "O", "O", "Zn", "Zn", "Zn", "Zn", "Zn", "O", "O", "O", "O", "O", "Zn", "Zn", "Zn", "Zn", "Zn", "O", "O", "O", "O", "O", "Zn", "Zn", "Zn", "Zn", "Zn", "O", "O", "O", "O", "O", "Zn", "Zn", "Zn", "Zn", "Zn", "Pd", "Pd", "Pd", "Pd", "Pd", "Pd", "Zn", "Zn", "Zn", "Zn", "Zn", "Zn", "Pd", "Pd", "Pd", "Pd", "Pd", "Pd", "Zn", "Zn", "Zn", "Zn", "Zn", "Zn", "Pd", "Pd", "Pd", "Pd", "Pd", "Pd"], "cartesian_positions_angstrom": [[-1.942, 3.299, -14.701], [1.837, 2.362, -14.702], [-3.295, 5.635, -14.702], [0.482, 4.704, -14.683], [-0.593, 0.954, -14.679], [-0.874, 7.033, -14.662], [2.371, 4.241, -12.989], [-0.045, 2.819, -12.991], [-3.835, 3.766, -12.985], [-5.181, 6.095, -12.982], [-1.425, 5.142, -12.965], [-2.787, 7.492, -12.959], [-3.231, 5.63, -10.914], [1.65, 2.783, -10.857], [-1.631, 2.856, -10.838], [0.011, 5.601, -10.744], [-0.009, 0.025, -10.735], [-3.233, 3.777, -10.117], [-4.834, 6.55, -10.115], [0.021, 3.729, -10.116], [3.229, 3.775, -10.115], [-1.624, 6.55, -10.11], [-3.234, 3.756, -8.128], [-4.846, 6.551, -8.128], [0.006, 3.737, -8.129], [3.233, 3.754, -8.127], [-1.624, 6.547, -8.123], [0.001, 0.01, -7.526], [0.005, 5.614, -7.524], [-1.618, 2.817, -7.512], [1.624, 2.809, -7.51], [-3.237, 5.617, -7.502], [-3.238, 5.613, -5.521], [-1.619, 2.809, -5.529], [0.001, 5.613, -5.538], [0.0, 0.004, -5.539], [1.62, 2.808, -5.527], [1.618, 0.939, -4.907], [-3.239, 3.742, -4.908], [-1.616, 6.55, -4.91], [3.241, 3.744, -4.909], [0.001, 3.746, -4.909], [1.619, 0.935, -2.929], [-3.239, 3.74, -2.929], [-1.619, 6.545, -2.929], [3.239, 3.74, -2.929], [0.0, 3.74, -2.929], [-3.239, 5.61, -2.296], [-1.619, 2.805, -2.296], [0.0, 5.61, -2.296], [0.0, 0.0, -2.296], [1.619, 2.805, -2.296], [-3.239, 5.61, -0.316], [-1.619, 2.805, -0.316], [0.0, 5.61, -0.316], [0.0, 0.0, -0.316], [1.619, 2.805, -0.316], [1.619, 0.935, 0.316], [-3.239, 3.74, 0.316], [-1.619, 6.545, 0.316], [3.239, 3.74, 0.316], [0.0, 3.74, 0.316], [1.619, 0.935, 2.296], [-3.239, 3.74, 2.296], [-1.619, 6.545, 2.296], [3.239, 3.74, 2.296], [0.0, 3.74, 2.296], [-3.239, 5.61, 2.929], [-1.619, 2.805, 2.929], [0.0, 5.61, 2.929], [0.0, 0.0, 2.929], [1.619, 2.805, 2.929], [-3.242, 5.612, 4.896], [-1.621, 2.796, 4.893], [-0.006, 5.608, 4.893], [-0.002, -0.004, 4.891], [1.622, 2.796, 4.896], [1.613, 0.928, 5.556], [-3.24, 3.739, 5.531], [-1.621, 6.546, 5.552], [3.241, 3.734, 5.552], [0.0, 3.735, 5.531], [-3.239, 3.74, 7.486], [0.006, 3.73, 7.487], [3.251, 3.725, 7.513], [-1.62, 6.553, 7.514], [-4.887, 6.522, 7.518], [-1.621, 2.805, 8.141], [0.004, 5.6, 8.141], [1.622, 2.792, 8.148], [-3.244, 5.609, 8.148], [-1.633, 8.401, 8.238], [0.037, 5.571, 10.082], [-1.626, 2.841, 10.081], [-3.234, 5.632, 10.089], [1.65, 2.782, 10.09], [-1.658, 8.382, 10.218], [-3.254, 3.764, 10.762], [0.022, 3.7, 10.761], [-4.863, 6.531, 10.782], [-1.588, 6.474, 10.802], [3.202, 3.789, 10.802], [-1.289, 5.884, 12.66], [2.838, 4.344, 12.659], [-3.506, 4.122, 12.678], [0.203, 3.306, 12.68], [-4.87, 6.532, 12.73], [-1.648, 3.716, 14.346], [0.782, 5.118, 14.346], [-0.554, 7.472, 14.451], [-0.276, 1.381, 14.451], [2.123, 2.767, 14.46], [-3.012, 6.052, 14.46], [2.669, 4.666, 16.183], [-3.526, 4.169, 16.197], [-4.884, 6.522, 16.239], [0.235, 3.265, 16.196], [-1.096, 5.578, 16.182], [-2.452, 7.927, 16.197], [-1.643, 3.716, 17.981], [-2.988, 6.051, 17.981], [2.136, 2.786, 17.982], [0.786, 5.118, 17.982], [-0.564, 7.451, 17.985], [-0.298, 1.382, 17.984], [2.676, 4.653, 19.784], [-3.531, 4.185, 19.78], [-4.88, 6.523, 19.777], [0.247, 3.251, 19.783], [-1.102, 5.586, 19.784], [-2.451, 7.923, 19.779], [-1.644, 3.714, 21.567], [-2.994, 6.05, 21.566], [2.138, 2.781, 21.566], [0.789, 5.12, 21.569], [-0.559, 7.456, 21.568], [-0.29, 1.377, 21.566]]}, "structure_relaxed_in_r2scan": {"lattice_angstrom": [[4.858, 2.805, 0.0], [-6.478, 5.61, 0.0], [2.186, -0.054, 38.015]], "species": ["Zn", "Zn", "Zn", "Zn", "Zn", "Zn", "Pd", "Pd", "Pd", "Pd", "Pd", "Pd", "Zn", "Zn", "Zn", "Zn", "Zn", "O", "O", "O", "O", "O", "Zn", "Zn", "Zn", "Zn", "Zn", "O", "O", "O", "O", "O", "Zn", "Zn", "Zn", "Zn", "Zn", "O", "O", "O", "O", "O", "Zn", "Zn", "Zn", "Zn", "Zn", "O", "O", "O", "O", "O", "Zn", "Zn", "Zn", "Zn", "Zn", "O", "O", "O", "O", "O", "Zn", "Zn", "Zn", "Zn", "Zn", "O", "O", "O", "O", "O", "Zn", "Zn", "Zn", "Zn", "Zn", "O", "O", "O", "O", "O", "Zn", "Zn", "Zn", "Zn", "Zn", "O", "O", "O", "O", "O", "Zn", "Zn", "Zn", "Zn", "Zn", "O", "O", "O", "O", "O", "Zn", "Zn", "Zn", "Zn", "Zn", "Pd", "Pd", "Pd", "Pd", "Pd", "Pd", "Zn", "Zn", "Zn", "Zn", "Zn", "Zn", "Pd", "Pd", "Pd", "Pd", "Pd", "Pd", "Zn", "Zn", "Zn", "Zn", "Zn", "Zn", "Pd", "Pd", "Pd", "Pd", "Pd", "Pd"], "cartesian_positions_angstrom": [[-1.939, 3.303, -14.693], [1.842, 2.364, -14.699], [-3.293, 5.64, -14.696], [0.487, 4.709, -14.674], [-0.586, 0.956, -14.672], [-0.865, 7.041, -14.649], [2.371, 4.242, -12.987], [-0.044, 2.825, -12.988], [-3.826, 3.774, -12.974], [-5.17, 6.108, -12.968], [-1.421, 5.15, -12.96], [-2.782, 7.499, -12.952], [-3.229, 5.628, -10.939], [1.653, 2.778, -10.884], [-1.631, 2.85, -10.86], [0.007, 5.596, -10.759], [-0.012, 0.013, -10.745], [-3.235, 3.77, -10.121], [-4.837, 6.544, -10.119], [0.02, 3.72, -10.12], [3.227, 3.77, -10.116], [-1.626, 6.541, -10.104], [-3.237, 3.754, -8.151], [-4.848, 6.547, -8.15], [0.005, 3.73, -8.151], [3.228, 3.752, -8.148], [-1.628, 6.541, -8.138], [-0.002, 0.007, -7.519], [0.003, 5.608, -7.518], [-1.622, 2.814, -7.506], [1.622, 2.803, -7.502], [-3.242, 5.612, -7.492], [-3.24, 5.612, -5.526], [-1.62, 2.808, -5.536], [0.001, 5.611, -5.546], [-0.0, 0.003, -5.546], [1.62, 2.807, -5.534], [1.616, 0.937, -4.898], [-3.24, 3.74, -4.898], [-1.616, 6.549, -4.901], [3.24, 3.742, -4.9], [-0.0, 3.744, -4.899], [1.619, 0.935, -2.929], [-3.239, 3.74, -2.929], [-1.619, 6.545, -2.929], [3.239, 3.74, -2.929], [0.0, 3.74, -2.929], [-3.239, 5.61, -2.296], [-1.619, 2.805, -2.296], [0.0, 5.61, -2.296], [0.0, 0.0, -2.296], [1.619, 2.805, -2.296], [-3.239, 5.61, -0.316], [-1.619, 2.805, -0.316], [0.0, 5.61, -0.316], [0.0, 0.0, -0.316], [1.619, 2.805, -0.316], [1.619, 0.935, 0.316], [-3.239, 3.74, 0.316], [-1.619, 6.545, 0.316], [3.239, 3.74, 0.316], [0.0, 3.74, 0.316], [1.619, 0.935, 2.296], [-3.239, 3.74, 2.296], [-1.619, 6.545, 2.296], [3.239, 3.74, 2.296], [0.0, 3.74, 2.296], [-3.239, 5.61, 2.929], [-1.619, 2.805, 2.929], [0.0, 5.61, 2.929], [0.0, 0.0, 2.929], [1.619, 2.805, 2.929], [-3.241, 5.614, 4.905], [-1.621, 2.796, 4.901], [-0.006, 5.609, 4.901], [-0.001, -0.004, 4.898], [1.624, 2.797, 4.905], [1.612, 0.928, 5.554], [-3.24, 3.739, 5.527], [-1.621, 6.547, 5.552], [3.242, 3.733, 5.552], [0.001, 3.735, 5.527], [-3.24, 3.743, 7.493], [0.006, 3.73, 7.493], [3.255, 3.726, 7.526], [-1.619, 6.558, 7.526], [-4.89, 6.522, 7.529], [-1.622, 2.808, 8.132], [0.005, 5.599, 8.132], [1.622, 2.793, 8.137], [-3.244, 5.611, 8.137], [-1.633, 8.402, 8.244], [0.039, 5.57, 10.09], [-1.628, 2.848, 10.09], [-3.237, 5.636, 10.094], [1.65, 2.784, 10.094], [-1.659, 8.384, 10.256], [-3.259, 3.772, 10.746], [0.024, 3.696, 10.746], [-4.86, 6.537, 10.775], [-1.586, 6.467, 10.793], [3.196, 3.798, 10.793], [-1.296, 5.89, 12.675], [2.845, 4.333, 12.677], [-3.509, 4.126, 12.689], [0.212, 3.301, 12.688], [-4.856, 6.536, 12.743], [-1.647, 3.713, 14.335], [0.782, 5.117, 14.34], [-0.555, 7.473, 14.45], [-0.269, 1.383, 14.45], [2.125, 2.767, 14.466], [-3.016, 6.046, 14.466], [2.668, 4.665, 16.18], [-3.524, 4.159, 16.199], [-4.886, 6.52, 16.243], [0.231, 3.269, 16.2], [-1.094, 5.572, 16.178], [-2.451, 7.925, 16.185], [-1.644, 3.716, 17.971], [-2.985, 6.051, 17.97], [2.136, 2.787, 17.973], [0.784, 5.118, 17.974], [-0.565, 7.449, 17.976], [-0.302, 1.381, 17.976], [2.675, 4.656, 19.762], [-3.53, 4.182, 19.76], [-4.881, 6.522, 19.756], [0.244, 3.251, 19.765], [-1.104, 5.58, 19.767], [-2.453, 7.921, 19.765], [-1.647, 3.714, 21.546], [-2.999, 6.05, 21.539], [2.138, 2.782, 21.537], [0.789, 5.121, 21.546], [-0.561, 7.456, 21.539], [-0.289, 1.378, 21.539]]}}, {"contact_face": "(100)", "contact_strains_percent": [-2.7, -3.3], "area_angstrom2": 36.3, "formula": "O36Pd16Zn54", "electron_barrier_eV": 0.1, "hole_barrier_eV": 2.4, "interface_energy_J_per_m2": 1.29, "rough_electron_barrier_at_the_opposite_face_eV": -0.16, "k_mesh": [6, 6, 1], "largest_force_eV_per_angstrom": 0.099, "relaxation_settled": true, "thickest_mixed_layer_angstrom": 0.0, "contact_atoms": 34, "contact_atoms_over_3.6_angstrom_from_the_semiconductors": 24, "structure_from_the_learned_potential": {"lattice_angstrom": [[6.478, 0.0, 0.0], [3.239, 5.61, 0.0], [0.823, -0.263, 36.824]], "species": ["Zn", "Zn", "Zn", "Zn", "Pd", "Pd", "Pd", "Pd", "Zn", "Zn", "Zn", "Zn", "O", "O", "O", "O", "Zn", "Zn", "Zn", "Zn", "O", "O", "O", "O", "Zn", "Zn", "Zn", "Zn", "Zn", "Zn", "O", "O", "O", "O", "Zn", "Zn", "Zn", "Zn", "O", "O", "O", "O", "Zn", "Zn", "Zn", "Zn", "O", "O", "O", "O", "Zn", "Zn", "Zn", "Zn", "O", "O", "O", "O", "Zn", "Zn", "Zn", "Zn", "O", "O", "O", "O", "Zn", "Zn", "Zn", "Zn", "O", "O", "O", "O", "Zn", "Zn", "Zn", "Zn", "O", "O", "O", "O", "Zn", "Zn", "Zn", "Zn", "Pd", "Pd", "Pd", "Pd", "Zn", "Zn", "Zn", "Zn", "Pd", "Pd", "Pd", "Pd", "Zn", "Zn", "Zn", "Zn", "Pd", "Pd", "Pd", "Pd"], "cartesian_positions_angstrom": [[3.224, 4.04, -15.068], [6.464, 1.29, -15.074], [3.233, 1.234, -15.076], [6.476, 4.138, -15.054], [8.063, 2.676, -13.585], [4.659, 5.471, -13.483], [4.874, 2.679, -13.587], [8.3, 5.469, -13.444], [6.47, 4.144, -12.317], [3.231, 1.239, -12.423], [9.72, 5.601, -11.044], [4.787, 2.761, -10.896], [1.548, 0.95, -10.073], [6.474, 3.69, -10.145], [3.242, 3.77, -10.157], [4.936, 0.95, -10.065], [8.165, 2.77, -10.891], [6.483, 5.642, -10.179], [3.24, 3.761, -8.185], [4.927, 0.971, -8.071], [8.116, 2.83, -7.504], [3.242, 0.004, -7.62], [4.842, 2.83, -7.502], [0.002, -0.02, -7.467], [1.555, 0.968, -8.076], [6.477, 3.687, -8.091], [0.002, -0.004, -5.484], [1.626, 2.814, -5.51], [3.24, 0.003, -5.567], [4.853, 2.816, -5.507], [4.846, 0.938, -4.927], [6.479, 3.756, -4.931], [1.634, 0.936, -4.927], [3.24, 3.74, -4.902], [4.858, 0.935, -2.929], [6.478, 3.74, -2.929], [1.619, 0.935, -2.929], [3.239, 3.74, -2.929], [0.0, 0.0, -2.296], [1.619, 2.805, -2.296], [3.239, 0.0, -2.296], [4.858, 2.805, -2.296], [0.0, 0.0, -0.316], [1.619, 2.805, -0.316], [3.239, 0.0, -0.316], [4.858, 2.805, -0.316], [4.858, 0.935, 0.316], [6.478, 3.74, 0.316], [1.619, 0.935, 0.316], [3.239, 3.74, 0.316], [4.858, 0.935, 2.296], [6.478, 3.74, 2.296], [1.619, 0.935, 2.296], [3.239, 3.74, 2.296], [0.0, 0.0, 2.929], [1.619, 2.805, 2.929], [3.239, 0.0, 2.929], [4.858, 2.805, 2.929], [-0.008, -0.004, 4.9], [1.624, 2.801, 4.9], [3.231, -0.004, 4.9], [4.863, 2.801, 4.9], [4.85, 0.931, 5.542], [6.483, 3.736, 5.542], [1.611, 0.931, 5.542], [3.244, 3.736, 5.542], [3.265, 3.732, 7.505], [4.828, 0.927, 7.505], [6.504, 3.732, 7.505], [1.589, 0.927, 7.505], [4.885, 2.797, 8.156], [1.646, 2.797, 8.156], [9.686, 5.602, 8.157], [6.447, 5.602, 8.157], [4.968, 2.784, 10.111], [9.603, 5.589, 10.112], [1.729, 2.784, 10.111], [6.364, 5.589, 10.111], [3.348, 3.737, 10.771], [4.745, 0.932, 10.771], [6.587, 3.737, 10.771], [1.506, 0.932, 10.771], [7.192, 3.823, 12.668], [3.953, 3.823, 12.668], [4.15, 1.018, 12.669], [0.911, 1.018, 12.669], [2.432, 2.414, 14.181], [8.91, 5.218, 14.18], [5.672, 5.218, 14.18], [5.67, 2.414, 14.181], [0.808, 1.013, 15.699], [7.297, 3.815, 15.7], [4.058, 3.816, 15.7], [4.047, 1.013, 15.7], [5.671, 2.411, 17.234], [2.433, 2.412, 17.234], [8.91, 5.217, 17.224], [5.672, 5.217, 17.225], [0.815, 1.009, 18.725], [4.052, 1.008, 18.736], [4.053, 3.811, 18.728], [7.29, 3.82, 18.731], [5.679, 2.413, 20.238], [2.424, 2.412, 20.236], [8.919, 5.214, 20.23], [5.663, 5.214, 20.236]]}, "structure_relaxed_in_r2scan": {"lattice_angstrom": [[6.478, 0.0, 0.0], [3.239, 5.61, 0.0], [0.82, -0.27, 36.828]], "species": ["Zn", "Zn", "Zn", "Zn", "Pd", "Pd", "Pd", "Pd", "Zn", "Zn", "Zn", "Zn", "O", "O", "O", "O", "Zn", "Zn", "Zn", "Zn", "O", "O", "O", "O", "Zn", "Zn", "Zn", "Zn", "Zn", "Zn", "O", "O", "O", "O", "Zn", "Zn", "Zn", "Zn", "O", "O", "O", "O", "Zn", "Zn", "Zn", "Zn", "O", "O", "O", "O", "Zn", "Zn", "Zn", "Zn", "O", "O", "O", "O", "Zn", "Zn", "Zn", "Zn", "O", "O", "O", "O", "Zn", "Zn", "Zn", "Zn", "O", "O", "O", "O", "Zn", "Zn", "Zn", "Zn", "O", "O", "O", "O", "Zn", "Zn", "Zn", "Zn", "Pd", "Pd", "Pd", "Pd", "Zn", "Zn", "Zn", "Zn", "Pd", "Pd", "Pd", "Pd", "Zn", "Zn", "Zn", "Zn", "Pd", "Pd", "Pd", "Pd"], "cartesian_positions_angstrom": [[3.228, 4.04, -15.069], [6.467, 1.298, -15.088], [3.231, 1.242, -15.102], [6.469, 4.147, -15.072], [8.052, 2.686, -13.579], [4.654, 5.496, -13.508], [4.886, 2.681, -13.594], [8.296, 5.465, -13.483], [6.462, 4.165, -12.353], [3.233, 1.24, -12.464], [9.725, 5.597, -11.091], [4.799, 2.752, -10.906], [1.54, 0.946, -10.073], [6.476, 3.691, -10.129], [3.243, 3.763, -10.171], [4.954, 0.941, -10.066], [8.156, 2.766, -10.906], [6.486, 5.651, -10.231], [3.239, 3.763, -8.215], [4.93, 0.966, -8.096], [8.115, 2.828, -7.5], [3.24, 0.007, -7.6], [4.841, 2.827, -7.498], [0.003, -0.024, -7.456], [1.551, 0.966, -8.101], [6.477, 3.692, -8.112], [0.002, -0.004, -5.491], [1.628, 2.816, -5.523], [3.24, 0.006, -5.58], [4.853, 2.816, -5.521], [4.847, 0.938, -4.914], [6.479, 3.756, -4.918], [1.634, 0.938, -4.914], [3.24, 3.738, -4.889], [4.858, 0.935, -2.929], [6.478, 3.74, -2.929], [1.619, 0.935, -2.929], [3.239, 3.74, -2.929], [0.0, 0.0, -2.296], [1.619, 2.805, -2.296], [3.239, 0.0, -2.296], [4.858, 2.805, -2.296], [0.0, 0.0, -0.316], [1.619, 2.805, -0.316], [3.239, 0.0, -0.316], [4.858, 2.805, -0.316], [4.858, 0.935, 0.316], [6.478, 3.74, 0.316], [1.619, 0.935, 0.316], [3.239, 3.74, 0.316], [4.858, 0.935, 2.296], [6.478, 3.74, 2.296], [1.619, 0.935, 2.296], [3.239, 3.74, 2.296], [0.0, 0.0, 2.929], [1.619, 2.805, 2.929], [3.239, 0.0, 2.929], [4.858, 2.805, 2.929], [-0.01, -0.004, 4.907], [1.628, 2.802, 4.907], [3.229, -0.004, 4.907], [4.866, 2.802, 4.907], [4.848, 0.931, 5.537], [6.486, 3.736, 5.538], [1.609, 0.931, 5.537], [3.247, 3.736, 5.538], [3.27, 3.732, 7.515], [4.819, 0.927, 7.514], [6.509, 3.732, 7.516], [1.58, 0.927, 7.514], [4.891, 2.796, 8.147], [1.652, 2.796, 8.147], [9.676, 5.601, 8.145], [6.438, 5.601, 8.146], [4.983, 2.79, 10.12], [9.585, 5.595, 10.117], [1.744, 2.79, 10.12], [6.346, 5.595, 10.12], [3.363, 3.746, 10.744], [4.727, 0.94, 10.746], [6.601, 3.746, 10.746], [1.487, 0.94, 10.748], [7.178, 3.817, 12.671], [3.943, 3.807, 12.67], [4.158, 1.008, 12.674], [0.917, 1.01, 12.675], [2.428, 2.411, 14.167], [8.907, 5.21, 14.17], [5.671, 5.216, 14.173], [5.668, 2.412, 14.173], [0.801, 1.009, 15.689], [7.291, 3.809, 15.697], [4.056, 3.815, 15.693], [4.047, 1.01, 15.692], [5.668, 2.41, 17.205], [2.431, 2.411, 17.211], [8.915, 5.212, 17.211], [5.661, 5.22, 17.204], [0.811, 1.014, 18.727], [4.052, 1.004, 18.735], [4.051, 3.803, 18.73], [7.285, 3.821, 18.728], [5.675, 2.412, 20.24], [2.423, 2.415, 20.232], [8.918, 5.214, 20.235], [5.659, 5.212, 20.235]]}}], "notes_on_the_results": {"notes": ["at electron barriers under 0.37 eV the Fermi level is inside r²SCAN's own conduction band, whose electrons may hold the barrier up", "the search could add or remove atoms at the chemical potentials given, as if from a reservoir, and the interface energy includes what that gained; had the two crystals been their only source, with pure elements left over, the same cells would give 1.29 J/m², or less if those elements reacted in turn"]}, "run_times": ["structure search with the learned potential PET-MAD, 3 runs (106 to 189 atoms): 675 to 1,136 s each on 16 vCPUs (AMD EPYC).", "r²SCAN relaxation in our DFT code, 3 runs (106 to 189 atoms): 59 to 360 s each on 16 vCPUs (AMD EPYC, Intel Xeon).", "r²SCAN single point in our DFT code (189 atoms): 1,083 s on 16 vCPUs (AMD EPYC).", "r²SCAN single point in our DFT code, 2 runs (106 to 137 atoms): 160 to 296 s each on 16 vCPUs (AMD EPYC, Intel Xeon)."]}